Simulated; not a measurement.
{"formula": "K3Ni2O4", "space_group": "P2_1/m", "property": "magnetic ground state among collinear orders", "method": {"name": "r²SCAN+U (U = 2.4 eV on Ni)", "program": "dft", "known_error": "On oxides and halides with a U in our tests, it told rightly whether a magnet has a net moment or is an antiferromagnet in 158 of 184, missed measured ordered moments by 0.3 μB on average, and gave an order to 10 of 11 that really have none. Its competing phases and elements may have used one too. Put on one zero, their energies agreed within 0.13 meV per atom in nine of ten, but about one magnetic run in fifty ended in another state."}, "notes": ["The moments are spins alone, and a site's is that within a sphere whose radius is about 0.4 of its atom's shortest bond.", "A label such as Ni1 counts that element's sites, in the structure's order.", "In our tests on oxides, the gap in r²SCAN with a U missed measured ones by 0.5 eV on average, and was about as often too wide as too narrow.", "With a U, an order of the d orbitals can distort a crystal far more than it really does."], "caution": "Some of these results are doubtful; see the notes after them.", "structure": {"cell": {"a": 5.386, "b": 10.525, "c": 5.472, "beta": 112.19}, "sites": [["K", "2e", 0.2924, 0.25, 0.7078], ["K", "4f", 0.3472, 0.5719, 0.6472], ["Ni", "2a", 0, 0, 0], ["Ni", "2e", 0.9381, 0.25, 0.0745], ["O", "4f", 0.1378, 0.1159, 0.2772], ["O", "4f", 0.2602, 0.616, 0.1337]], "relaxed_in": "r²SCAN+U (U = 2.4 eV on Ni)", "starting_structure": "a measured one from the Crystallography Open Database"}, "values": {"magnetic_order": "ferromagnetic", "kind_of_order_is_decided_in_this_method": false, "net_moment_μB_per_formula_unit": 1.0, "magnetisation_T": 0.081, "site_moments_μB": {"Ni1": 0.76, "Ni2": 0.05, "O1": -0.04, "O2": 0.1}, "list_of_orders": [{"order": "spins opposed in none of the Ni1–Ni1 pairs at 5.26 Å, none at 5.39 Å and all at 5.47 Å", "energy_meV_per_magnetic_atom": -0.2}, {"order": "spins opposed in none of the Ni1–Ni1 pairs at 5.26 Å, all at 5.39 Å and none at 5.47 Å", "energy_meV_per_magnetic_atom": 0.0}, {"order": "parallel spins", "energy_meV_per_magnetic_atom": 0}, {"order": "spins opposed in none of the Ni1–Ni1 pairs at 5.26 Å, all at 5.39 Å and all at 5.47 Å", "energy_meV_per_magnetic_atom": 0.1}, {"order": "spins opposed in all of the Ni1–Ni1 pairs at 5.26 Å, none at 5.39 Å and all at 5.47 Å", "energy_meV_per_magnetic_atom": 0.7}]}, "ground_state": {"method": "r²SCAN+U", "program": "dft", "energy_above_hull_meV_per_atom": 0}, "notes_on_the_results": {"notes": ["By their coarse meshes of k-points, the list's energies can be several meV off.", "The lowest orders that were compared lie within 1 meV per magnetic atom of each other, so in this method the crystal would order only below about 10 K, if at all, unless other pairs of spins couple more strongly.", "The crystal's structure is within 0.1 Å of space group Cmcm.", "The crystal's relaxation began in space group Cmcm with 18 atoms in the primitive cell, and didn't keep that symmetry.", "The magnetic order is undecided, since the lowest states are too close to rank with confidence. One of them has opposed spins and no net moment, and the values are for another.", "No state is clearly lower than this one, of those found from 13 collinear starts. The list's distances and energies, per magnetic atom, are from rougher runs with fewer k-points, on the structure relaxed from parallel spins. With the full k-points, and relaxed only where that promised a gain, the best other state lies 0.2 meV per magnetic atom lower. That is so slight that parallel spins are shown by convention. The gap depends on the order: in r²SCAN+U and on the same k-points, another state, with opposed spins and no net moment, has a gap that is 0.06 eV wider. In the rougher runs, an opposed order at +0.7 meV per magnetic atom has a gap in r²SCAN+U that is 0.11 eV wider than parallel spins'. The list leaves out further states, from +0.3 up. The atoms that count as magnetic here are half of the Ni.", "The electrons with a U may settle in several states, and this is the lowest that a search found in this cell. The orbitals with a U have less symmetry than the starting structure, and the atoms were free to follow. A run that starts from free atoms' orbitals, with high parallel spins, ends instead in another insulating state. That lies 8 meV per atom above the lowest state that a search of the orbitals finds, with both on a starting guess that a learned potential had relaxed and DFT hadn't."]}}